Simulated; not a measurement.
{"formula": "BaGe2F6", "space_group": "C2/c", "property": "band gap", "method": {"name": "HSE06, without phonons or spin–orbit coupling, but for the values that name the coupling", "program": "dft"}, "values": {"band_gap_eV": 5.36, "gap_type": "direct", "valence_top_at": "Γ", "conduction_bottom_at": "Γ", "least_direct_gap_eV": 5.36, "band_gap_with_spin_orbit_eV": 5.36}, "structure": {"cell": {"a": 11.39, "b": 9.352, "c": 7.4, "beta": 130.69}, "sites": [["Ba", "4e", 0, 0.1603, 0.25], ["Ge", "8f", 0.1733, 0.4115, 0.8318], ["F", "8f", 0.1209, 0.0748, 0.0394], ["F", "8f", 0.1893, 0.3947, 0.4345], ["F", "8f", 0.2439, 0.3528, 0.1241]], "relaxed_in": "r²SCAN", "starting_structure": "a calculated one from the Alexandria database"}, "ground_state": {"method": "r²SCAN", "program": "dft", "energy_above_hull_meV_per_atom": 103, "band_gap_eV": 4.65, "magnetic_order": "none"}, "notes_on_the_results": {"notes": ["Spin–orbit coupling doesn't change the gap in r²SCAN on this structure, and so is taken not to change HSE06's.", "The remaining notes are on the crystal's structure and ground state.", "Another structure of this formula, one from Alexandria in space group C2/c too but with its atoms arranged differently, lies 42 meV per atom below the crystal."], "on_the_method": {"known_error": "In our tests on ten ionic halides to which it gave 4 to 6 eV, HSE06 was 1.1 to 2.6 eV narrower than the measured band gap."}}, "run_times": {"this_property": ["HSE06 single point with band energies (18 atoms, 3×3×3 k-mesh, bands at 5 k-points): 15 s on 16 vCPUs (AMD EPYC).", "r²SCAN+SOC single point with band energies (18 atoms, 3×3×3 k-mesh, with a search for the band edges over many further k-points): 14 s on 16 vCPUs (AMD EPYC).", "Together these used 7.7 vCPU-minutes.", "Of these, the runs added for a study of the band edges with spin–orbit coupling (methods run: r²SCAN+SOC) used 3.7 vCPU-minutes.", "A calculation may also rest on runs that weren't added for it."]}}